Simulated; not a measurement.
{"step": "a step that breaks In33–O243, Zn50–O243 and O224–H271 and forms Zn50–O224 and O243–H271, which the search gave in place of O–H → H on another O, sought towards the channel's middle, in a cell of charge +1", "site": "one of the stack's own O atoms", "place": "6.4 Å into the amorphous InGaZnO₄ from interface 1, amorphous InGaZnO₄ under amorphous Al₂O₃", "stack": "amorphous Al₂O₃ on amorphous InGaZnO₄", "model": "The clean cell has 270 atoms and is 11.0 × 11.0 Å in the plane. It repeats 14 Å of amorphous InGaZnO₄ and 11 Å of amorphous Al₂O₃, with no vacuum. The periodic stack has 14 Å of amorphous InGaZnO₄ and 11 Å of amorphous Al₂O₃, with two abrupt interfaces and no hydrogen. Both glasses were melted and quenched together, with walls to keep their cations from mixing, on the learned potential NEP89, and then annealed on the learned potential PET-MAD, while a restraint kept the layers from polarising along the normal. This one was chosen from 8 that r²SCAN relaxed, by their energies, gaps, built-in fields and odd coordinations. r²SCAN aged it by keeping whichever of 630 local disturbances lowered it, and relaxed its atoms and its period at a fixed area. The disorder of so small a cell leaves a built-in field of about 0.4 V/nm in the amorphous InGaZnO₄, in r²SCAN. It is one model of many possible local structures.", "method": "Plane-wave PAW DFT in our DFT code, with waves that fade out about a cutoff of 510 eV and end at 561, the one k-point (¼, ¼, ¼) and 0.01 eV of Gaussian smearing. A model of springs sketched routes for this step, with its possible partners and the sides from which they meet. PET-MAD and another learned potential followed those, and proposed 2 routes. The meta-GGA r²SCAN took a single point at each one's top, and relaxed the ends of each, with all atoms free in a fixed lattice. It ran a climbing-image nudged elastic band of five inner images on 2 of them, and the one with about the lowest top is given, with a preference for the named bonds and for low ends. The screened hybrid HSE06 then relaxed that route's ends and band again. The values in the double range-separated hybrid HISS are single points on HSE06's structures. A charge's periodic images are removed by this study's own solution of Komsa and Pasquarello's model for layered dielectrics. A band edge is the bulk's in the same functional, lined up by the potential in its layer. Every functional's start, top and end were solved with a search for lower electronic states. This is one step at one site of one model, and another mechanism can be lower. The energies have no vibrations, tunnelling or temperature.", "known_errors": "Against 10 measured activation energies of H₂'s reaction with dangling bonds and of the H's loss, with zero-point terms, HSE06 was 0.35 eV off on average (16% of their size). That missed our marks, but beat predicting no change between like cases. The others' mean misses were: HISS 0.36 eV (17%), r²SCAN 0.39 eV (18%). At the Si and Ge of a channel, its barriers counted from H₂ in the gas were on average 0.33 eV too low (21%), and its energies to free an H atom 0.48 eV too high (18%). Some of the measured barriers count from H₂ dissolved in the oxide, which could move that first error by 0.1 eV (6%) either way. Those are all in Si, SiGe, SiC or SiO₂, and no other material's, passivant's or step's energy was checked. In 162 cases drawn at random, a wider search from another seed found a top over 0.1 eV lower in r²SCAN for 11, by up to 1.05 eV (65% of its barrier). In 124 cases, VASP's r²SCAN barrier on the same structures differed by 0.01 eV on average (0.9%).", "notes": ["The path was begun for the named step, so a more direct one between these ends can be much lower.", "In HSE06 and r²SCAN the step between the relaxed ends differs from its name, as O224–H271 also breaks and O75–H271 is parted at both ends."], "conventions": "The reaction energy is the end's less the start's. Each is this route's own local minimum, with the reactants or the products side by side, and their lowest form can lie well under it. Atoms keep their numbers in the clean stack, but for added ones and the site's own H, which follow those, and z runs across the layers. Each near atom is given in one periodic image, so a bond may cross the cell's edge. An IAO charge is an atom's charge in our DFT code's intrinsic atomic orbitals. This thin cell's gap is wider than the bulk's, so it can hold a carrier on atoms that it would leave in a thick layer.", "bonds_in_HSE06": {"broken": ["In33–O243", "Zn50–O243", "O224–H271"], "formed": ["Zn50–O224", "O243–H271"]}, "barrier_eV": {"HSE06": 0.69, "HISS": 0.68, "r²SCAN": 0.72}, "reverse_barrier_eV": {"HSE06": 0.36, "HISS": 0.4, "r²SCAN": 0.39}, "reaction_energy_eV": {"HSE06": 0.32, "HISS": 0.29, "r²SCAN": 0.33}, "agreement_of_the_functionals": {"spread_of_the_barrier": "0.04 eV, or 6% of HSE06's barrier", "all_give_the_reaction_energy_one_sign": true}, "paths": {"HSE06": {"distance_along_it_angstrom": [0.0, 0.78, 1.57, 2.41, 3.25, 4.15, 5.14], "uncorrected_energy_eV": [0.0, 0.17, 0.28, 0.54, 0.6, 0.67, 0.31], "lengths_angstrom": {"In33–O243": [2.28, 2.26, 2.21, 2.19, 2.23, 2.53, 2.82], "Zn50–O224": [2.35, 2.17, 2.05, 1.99, 1.94, 1.94, 1.93], "Zn50–O243": [2.05, 2.05, 2.15, 2.29, 2.56, 2.66, 2.87], "O75–H271": [1.71, 1.37, 1.0, 0.96, 0.97, 1.07, 1.62], "O224–H271": [0.98, 1.07, 1.58, 2.18, 2.82, 3.26, 3.7], "O243–H271": [3.8, 3.34, 2.94, 2.45, 1.86, 1.35, 0.98]}}, "r²SCAN": {"distance_along_it_angstrom": [0.0, 0.92, 1.93, 3.01, 3.98, 4.55, 5.19], "uncorrected_energy_eV": [0.0, 0.23, 0.46, 0.64, 0.7, 0.42, 0.32], "lengths_angstrom": {"In33–O243": [2.29, 2.25, 2.21, 2.24, 2.46, 2.64, 2.8], "Zn50–O224": [2.32, 2.12, 2.01, 1.95, 1.93, 1.92, 1.93], "Zn50–O243": [2.05, 2.06, 2.19, 2.46, 2.66, 2.74, 2.88], "O75–H271": [1.71, 1.17, 0.97, 0.97, 1.06, 1.5, 1.65], "O224–H271": [0.98, 1.24, 1.83, 2.7, 3.2, 3.52, 3.68], "O243–H271": [3.81, 3.21, 2.71, 1.95, 1.4, 1.01, 0.98]}}}, "hydrogen's_vibrations_in_r²SCAN": {"moving_atoms_with_all_others_held": ["H271"], "harmonic_modes_per_cm": {"start": [807, 1021, 3232], "top": [966, 1200, 1977], "end": [781, 1023, 3220]}, "note": "The top's unstable mode needs atoms that are held here, so it isn't among these, and the top's zero-point term keeps a mode too many.", "zero_point_energy_to_add_eV": {"barrier": {"H": -0.057, "D": -0.04}, "reverse_barrier": {"H": -0.055, "D": -0.039}, "reaction_energy": {"H": -0.002, "D": -0.002}}}, "rates": {"about": "Estimates as (kT/h) exp(−barrier/kT), with any zero-point term above, and with no entropy or tunnelling. They are for atoms that already lie as at that end, so the supply of a reactant isn't in them. A barrier under 0.15 eV has none, nor has a path with no top between its ends, or an end that is held or that lies over a dip. The isotope ratio is from the harmonic partition functions of the modes above. An error of 0.1 eV is a factor of 18 at 125 °C, and of 6 at 400 °C.", "forward at 125 °C": {"log10_per_second": {"HSE06": 4.9, "HISS": 5.0, "r²SCAN": 4.5}, "spread_in_decades": 0.5, "rate_over_that_with_D_for_every_moving_H": 1.7}, "forward at 400 °C": {"log10_per_second": {"HSE06": 8.4, "HISS": 8.5, "r²SCAN": 8.2}, "spread_in_decades": 0.3, "rate_over_that_with_D_for_every_moving_H": 1.4}, "reverse at 125 °C": {"log10_per_second": {"HSE06": 9.1, "HISS": 8.6, "r²SCAN": 8.7}, "spread_in_decades": 0.5, "rate_over_that_with_D_for_every_moving_H": 1.7}, "reverse at 400 °C": {"log10_per_second": {"HSE06": 10.9, "HISS": 10.6, "r²SCAN": 10.6}, "spread_in_decades": 0.3, "rate_over_that_with_D_for_every_moving_H": 1.3}}, "electrons_in_HSE06": {"gap of amorphous InGaZnO₄, eV": 2.62, "start": {"iao_charges": {"H271": 0.34, "O75": -1.03, "O243": -1.03}}, "top": {"iao_charges": {"H271": 0.34, "O75": -0.89, "O243": -0.98}}, "end": {"iao_charges": {"H271": 0.34, "O75": -1.02, "O243": -0.88}}}, "ends_in_HSE06": {"start": [{"atom": "H271", "bonds_angstrom": {"O224": 0.979}}, {"atom": "O75", "bonds_angstrom": {"Zn56": 2.061, "In33": 2.15, "Zn50": 2.165, "In36": 2.175}, "bond_angles_degrees": [87.7, 92.1, 95.1, 107.0, 132.0, 132.8]}, {"atom": "O243", "bonds_angstrom": {"Ga17": 1.88, "Zn50": 2.053, "Zn58": 2.062, "In33": 2.281}, "bond_angles_degrees": [87.1, 92.5, 105.8, 118.2, 125.9, 127.6]}], "end": [{"atom": "H271", "bonds_angstrom": {"O243": 0.979}}, {"atom": "O75", "bonds_angstrom": {"Zn56": 2.1, "In33": 2.102, "Zn50": 2.122, "In36": 2.218}, "bond_angles_degrees": [89.2, 93.7, 100.8, 108.1, 113.1, 136.7]}, {"atom": "O243", "bonds_angstrom": {"H271": 0.979, "Ga17": 1.869, "Zn58": 2.101}, "bond_angles_degrees": [96.4, 107.8, 140.8]}]}, "near_atoms_in_HSE06_angstrom": {"start": {"H271": [-0.18, 1.38, 2.25], "O75": [0.68, 0.48, 1.09], "O243": [-0.5, 0.05, -1.29], "Zn50": [-1.2, 1.17, 0.28], "In33": [1.56, 0.9, -0.83], "Ga17": [-1.0, -1.76, -1.37], "In36": [1.37, -1.5, 1.68], "O245": [-0.62, -2.19, 1.78], "O258": [-2.76, 0.35, 1.09], "O95": [-2.58, -1.84, -0.29], "Zn56": [2.17, 1.4, 2.18], "O224": [-0.93, 1.97, 2.48], "Zn58": [-1.68, 0.54, -2.9], "O195": [-1.66, 2.74, -0.77], "O242": [2.95, -1.44, 0.16], "O64": [-0.13, -3.27, -0.91], "O237": [2.78, 2.17, 0.51], "O131": [0.45, -2.07, -3.01], "O206": [2.8, -0.34, 2.79], "O238": [-2.09, -1.45, -2.98], "O121": [-0.29, 1.45, -3.98], "Ga6": [-2.14, 1.12, 3.68], "O241": [1.6, 2.93, 3.35], "In38": [-0.38, 4.1, 2.85]}, "top, those over 0.1 Å from the start": {"H271": [0.0, 0.0, 0.0], "O75": [0.7, 0.25, 0.77], "Zn50": [-1.29, 1.62, 0.68], "In33": [1.78, 0.99, -0.91], "In36": [1.42, -1.59, 1.69], "Zn56": [1.85, 1.44, 2.22], "O224": [-0.7, 1.98, 2.49], "O206": [2.69, -0.27, 2.75], "Ga6": [-1.94, 1.18, 3.63]}, "end, those over 0.1 Å from the start": {"H271": [-0.27, 0.04, -0.5], "O75": [0.67, 0.44, 0.75], "O243": [-0.53, -0.19, -1.42], "Zn50": [-1.12, 1.58, 0.76], "In33": [1.97, 0.96, -0.81], "Ga17": [-1.17, -1.95, -1.41], "O258": [-2.66, 0.39, 1.08], "Zn56": [1.79, 1.46, 2.2], "O224": [-0.7, 2.01, 2.6], "Zn58": [-1.76, 0.49, -2.99], "O64": [-0.24, -3.4, -0.97], "O237": [2.83, 2.22, 0.65], "O131": [0.49, -2.19, -3.07], "O206": [2.67, -0.25, 2.74], "Ga6": [-1.95, 1.19, 3.69], "O241": [1.66, 3.01, 3.41]}}, "other_routes_in_r²SCAN": ["Its top lies 0.00 eV over the given one's, and in it O224–H271 also breaks."], "run_times": ["r²SCAN relaxation in our DFT code (270 atoms): 71 s on 16 vCPUs (AMD EPYC).", "r²SCAN single point with a search for lower states in our DFT code, 4 runs (270 to 271 atoms): 128 to 200 s each on 16 vCPUs (AMD EPYC, Intel Xeon).", "sketches of the reaction's routes from a model of springs: 3 s on 2 vCPUs (AMD EPYC).", "searches for saddles and their ends with a learned potential, and not DFT (271 atoms): 35 s on one shared H100.", "r²SCAN single point in our DFT code, 2 runs (271 atoms): 41 to 50 s each on 16 vCPUs (AMD EPYC).", "r²SCAN relaxation of a reaction's end in our DFT code, 4 runs (271 atoms): 109 to 191 s each on 16 vCPUs (AMD EPYC).", "search of the reaction's routes with the learned potential PET-MAD (271 atoms): 754 s on 16 vCPUs (AMD EPYC).", "r²SCAN elastic band in our DFT code, 2 runs (271 atoms): 649 to 847 s each on 16 vCPUs (AMD EPYC).", "HSE06 relaxation in our DFT code (270 atoms): 19 s on one H200.", "HSE06 single point with a search for lower states in our DFT code, 4 runs (270 to 271 atoms): 35 to 44 s each on one H200.", "HSE06 relaxation of a reaction's end in our DFT code, 2 runs (271 atoms): 21 to 22 s each on one H200.", "HSE06 elastic band in our DFT code (271 atoms): 83 s on one H200.", "HISS single point with a search for lower states in our DFT code, 2 runs (270 to 271 atoms): 54 to 63 s each on one H100.", "HISS single point with a search for lower states in our DFT code, 2 runs (271 atoms): 51 to 55 s each on one H200.", "r²SCAN displacements of hydrogen in our DFT code, 3 runs (271 atoms): 139 to 235 s each on 16 vCPUs (AMD EPYC, Intel Xeon)."]}